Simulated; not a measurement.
{"material": "amorphous SiO₂/largely crystalline HfO₂ with an oxide layer of 75% V and 25% Be", "family": "dipole layers between amorphous silica and largely crystalline hafnia", "design": {"dopant": "Be", "codopant": "V", "share": 75}, "added_cations_1e14_per_cm2": {"Be": 1.81, "V": 5.44}, "method": "Learned potentials made this structure. NEP89 quenched the two films, and PET-MAD relaxed them, and then, with every mass set to 25 u, melted the middle of the stack at 5000 K, held it at 3200 K for 4.5 ps, cooled it to 1400 K in 9 ps and then to 100 K, and relaxed it. r²SCAN at 500 eV (PAW, Γ point, dipole correction) then relaxed it for up to 12 steps, towards 0.12 eV/Å. Atoms tagged 0 stayed where the potentials put them, and those tagged 2 moved as one body. The undoped stacks' and crystalline oxides' values were calculated beforehand in the DFT code, with the same PAW files. A threshold shift is the vacuum step of a blank, which is the same stack with a layer of HfO₂, less this stack's.", "check_against_measurements": "This method missed its check: for six elements, differences between mean shifts were 0.32 V off, where 0.25 was allowed and predicting no change gives 0.44. That supports a large change's direction, and not its size. The other quantities are unchecked. No measured shift was compared for Be. No measured shift was compared for V.", "limits": "There is no silicon channel, gate metal or fixed charge, and the layer was put at the interface by hand. The potentials have no explicit long-range electrostatics. PET-MAD's energies favour large dipoles more than r²SCAN's do, so it probably exaggerates differences between layers. The slab's free faces can set its gap. The melt's height is fixed by an assumed volume for each oxide, which the added thickness mostly repeats.", "note": "This is one small glass. Its step scatters from glass to glass by 0.6 to 1.2 V, depending on the layer, so only the mean of many is a prediction. A state's shares are as the DFT code divides it among the atoms, and another division would give other shares.", "zero_of_the_shifts": "The blank only adds HfO₂ to HfO₂, which should shift nothing, yet its vacuum step lies 0.26 ± 0.05 V from that of the stack with no layer, for an unknown cause. So the zero of these shifts is unsure by about that much, and those from the blank were mostly more negative than the measured ones.", "threshold_shift_of_all_cells_V": {"mean": 0.0, "standard_error": 0.072, "cells": 127, "mean_from_the_stack_with_no_layer": 0.265}, "r2SCAN": {"vacuum_step_hafnia_less_silica_eV": -0.724, "slab_gap_eV": 1.262, "highest_filled_state_shares": {"O": 0.94, "Si": 0.0, "Hf": 0.06, "V": 0.0, "Be": 0.0}, "lowest_empty_state_shares": {"O": 0.23, "Si": 0.0, "Hf": 0.01, "V": 0.76, "Be": 0.0}, "threshold_shift_V": -0.024, "largest_force_left_eV_per_angstrom": 0.068, "dopants": {"Be": {"effective_coordination_number": 2.93, "oxygen_bond_angstrom": 1.541, "share_of_its_oxygens_on_Si": 0.17, "share_of_its_oxygens_on_Hf": 0.5}, "V": {"effective_coordination_number": 4.27, "oxygen_bond_angstrom": 1.747, "share_of_its_oxygens_on_Si": 0.2, "share_of_its_oxygens_on_Hf": 0.64}}, "Si_O_Si_bridges": 45, "oxygens_on_one_Si": 6, "O_O_bonds": 0}, "structure_from_the_learned_potentials": {"cell_angstrom": [10.5, 10.5, 29.0], "elements": "O Si Si O Si Si O O O O O O O O Si Si O Si O O Si O Si O O O O O O O O O Si Si Si Si O Si O O O O O O O O O Si Si Si O O Si O Si Si Si O O Si O Si O O O O O O O O Si O O O O Hf O Hf Hf O O Hf O O Hf O O O O O O O O O Hf O O O O Hf Hf O Hf Hf Hf O O Hf O Hf O O Hf Hf Hf O Hf O Hf Hf O Hf O O O O O O O O O O O O Hf O O Hf O O Hf Hf O O V Be O O O O O O V O O O Be O V V O O V O V O O O O", "tags": "0011110101001001111010101000011110000011100111111000010001011110000010012121122121112112222211121212122112222122222112121111111221211112222112121111111111111111111111111", "positions_angstrom": [[3.792, 8.636, 7.524], [7.759, 6.128, 5.791], [9.352, 1.053, 9.133], [5.776, 9.203, 12.153], [10.5, 8.764, 8.795], [2.094, 9.642, 11.01], [2.529, 9.743, 5.595], [4.111, 5.016, 9.687], [0.84, 8.974, 7.398], [9.721, 7.353, 8.832], [9.82, 1.981, 7.926], [0.315, 0.647, 5.906], [0.944, 8.914, 10.112], [5.934, 2.507, 5.5], [5.158, 8.145, 8.265], [6.173, 0.224, 11.74], [8.619, 3.294, 11.792], [3.188, 1.228, 8.944], [4.551, 4.021, 11.924], [5.305, 6.587, 7.883], [1.387, 0.509, 13.782], [7.894, 6.068, 7.402], [5.416, 5.316, 12.44], [7.062, 10.428, 5.455], [5.776, 2.923, 9.866], [6.581, 5.103, 5.343], [7.075, 1.338, 7.653], [5.059, 8.904, 5.218], [7.426, 7.683, 5.382], [5.102, 8.274, 9.839], [3.163, 8.586, 11.623], [5.961, 0.344, 10.153], [8.415, 4.846, 11.345], [0.003, 4.905, 5.93], [1.467, 10.311, 6.68], [2.9, 5.617, 5.724], [6.392, 8.9, 7.523], [5.436, 4.038, 5.808], [0.073, 2.329, 16.296], [4.835, 6.72, 11.944], [7.938, 1.714, 9.744], [0.161, 3.307, 5.777], [8.515, 2.015, 5.604], [6.936, 5.243, 11.857], [1.501, 10.45, 12.264], [10.025, 1.288, 10.637], [3.116, 2.608, 9.878], [8.596, 1.786, 11.289], [6.108, 1.535, 9.005], [7.073, 1.446, 6.034], [10.377, 5.223, 7.529], [4.625, 1.343, 8.232], [3.629, 8.592, 5.888], [8.704, 5.095, 9.755], [6.535, 8.962, 5.884], [9.963, 1.967, 6.306], [4.356, 5.309, 8.148], [2.835, 1.282, 14.154], [9.2, 5.596, 5.209], [4.362, 3.555, 10.362], [2.982, 0.069, 10.04], [4.712, 8.207, 11.394], [9.394, 9.984, 8.804], [1.372, 5.433, 5.256], [4.016, 4.548, 5.137], [2.956, 5.472, 7.349], [5.168, 4.098, 7.423], [2.117, 0.875, 7.753], [0.096, 1.544, 13.744], [3.246, 7.139, 5.316], [9.157, 5.873, 8.382], [7.694, 0.743, 12.149], [4.271, 7.458, 23.863], [8.669, 0.437, 15.541], [0.774, 10.273, 23.818], [5.829, 0.141, 19.841], [9.321, 1.5, 18.353], [0.773, 3.653, 22.328], [4.274, 8.904, 22.341], [7.779, 3.797, 20.252], [6.025, 5.068, 21.847], [2.584, 5.275, 19.743], [4.218, 6.527, 19.997], [4.396, 9.133, 20.17], [4.272, 3.652, 22.33], [0.7, 9.188, 20.218], [4.28, 1.236, 19.84], [6.025, 10.318, 21.857], [0.772, 5.018, 23.803], [7.77, 10.272, 23.818], [7.775, 5.019, 23.803], [2.523, 5.067, 21.847], [6.597, 3.992, 18.203], [5.161, 1.188, 12.599], [2.513, 0.325, 19.597], [7.77, 2.214, 23.859], [4.663, 4.723, 16.664], [7.77, 7.459, 23.862], [9.236, 3.856, 18.295], [6.022, 6.314, 23.433], [7.894, 7.852, 18.548], [4.271, 2.212, 23.861], [0.773, 8.906, 22.344], [6.93, 10.345, 16.403], [9.511, 0.012, 19.768], [2.523, 2.538, 22.046], [9.523, 7.792, 22.052], [7.773, 8.906, 22.342], [9.521, 10.318, 21.862], [5.962, 5.315, 19.73], [6.022, 7.791, 22.05], [2.522, 10.319, 21.859], [9.522, 6.313, 23.433], [9.521, 1.071, 23.442], [2.522, 6.314, 23.433], [6.985, 1.819, 17.256], [9.57, 5.312, 19.72], [0.773, 2.215, 23.858], [0.811, 7.956, 18.579], [6.022, 1.067, 23.44], [2.28, 1.664, 18.102], [6.618, 3.814, 16.179], [0.88, 7.533, 16.358], [7.561, 1.308, 19.897], [0.863, 3.907, 20.044], [2.609, 5.662, 15.205], [7.542, 8.378, 16.457], [9.522, 2.539, 22.048], [4.277, 10.27, 23.815], [8.383, 7.11, 14.267], [4.274, 5.018, 23.804], [4.491, 7.386, 16.212], [6.043, 6.949, 18.402], [7.824, 6.338, 20.004], [4.214, 7.912, 18.497], [9.523, 5.067, 21.846], [6.021, 2.539, 22.047], [7.771, 3.654, 22.329], [2.523, 7.793, 22.051], [4.24, 4.07, 20.137], [0.606, 2.587, 18.375], [2.522, 1.069, 23.441], [7.767, 9.164, 20.154], [0.773, 7.459, 23.862], [4.356, 5.881, 15.534], [7.596, 7.049, 15.656], [0.822, 6.463, 19.997], [0.675, 1.213, 19.971], [0.448, 7.609, 13.759], [10.408, 5.329, 15.078], [1.232, 4.629, 17.433], [8.243, 3.075, 15.045], [7.896, 2.67, 18.761], [2.576, 6.659, 18.144], [9.562, 6.701, 18.198], [1.198, 9.884, 14.885], [0.864, 8.462, 15.058], [5.948, 9.695, 18.048], [9.794, 6.412, 13.784], [9.495, 1.891, 15.138], [5.374, 0.089, 15.138], [7.186, 5.643, 16.018], [1.196, 5.776, 16.205], [9.582, 9.209, 18.25], [4.587, 1.337, 14.253], [5.211, 2.717, 14.92], [5.286, 5.395, 14.062], [2.521, 9.228, 18.31], [9.532, 5.679, 12.2]]}, "structure_after_r2SCAN": {"cell_angstrom": [10.5, 10.5, 29.0], "elements": "O Si Si O Si Si O O O O O O O O Si Si O Si O O Si O Si O O O O O O O O O Si Si Si Si O Si O O O O O O O O O Si Si Si O O Si O Si Si Si O O Si O Si O O O O O O O O Si O O O O Hf O Hf Hf O O Hf O O Hf O O O O O O O O O Hf O O O O Hf Hf O Hf Hf Hf O O Hf O Hf O O Hf Hf Hf O Hf O Hf Hf O Hf O O O O O O O O O O O O Hf O O Hf O O Hf Hf O O V Be O O O O O O V O O O Be O V V O O V O V O O O O", "tags": "0011110101001001111010101000011110000011100111111000010001011110000010012121122121112112222211121212122112222122222112121111111221211112222112121111111111111111111111111", "positions_angstrom": [[3.792, 8.636, 7.524], [7.759, 6.128, 5.791], [9.344, 1.03, 9.114], [5.788, 9.16, 12.136], [10.491, 8.747, 8.778], [2.107, 9.569, 10.966], [2.529, 9.743, 5.595], [4.106, 4.987, 9.678], [0.84, 8.974, 7.398], [9.699, 7.35, 8.83], [9.82, 1.981, 7.926], [0.315, 0.647, 5.906], [0.953, 8.856, 10.074], [5.934, 2.507, 5.5], [5.158, 8.145, 8.265], [6.151, 0.182, 11.707], [8.612, 3.23, 11.761], [3.193, 1.202, 8.946], [4.581, 3.982, 11.902], [5.305, 6.587, 7.883], [1.286, 0.402, 13.704], [7.894, 6.068, 7.402], [5.463, 5.262, 12.403], [7.062, 10.428, 5.455], [5.79, 2.907, 9.852], [6.581, 5.103, 5.343], [7.075, 1.338, 7.653], [5.059, 8.904, 5.218], [7.426, 7.683, 5.382], [5.116, 8.24, 9.837], [3.174, 8.521, 11.592], [5.958, 0.301, 10.118], [8.45, 4.783, 11.313], [0.003, 4.905, 5.93], [1.467, 10.311, 6.68], [2.9, 5.617, 5.724], [6.392, 8.9, 7.523], [5.436, 4.038, 5.808], [-0.108, 2.096, 16.154], [4.87, 6.678, 11.956], [7.93, 1.667, 9.737], [0.161, 3.307, 5.777], [8.515, 2.015, 5.604], [6.973, 5.208, 11.812], [1.468, 10.358, 12.194], [10.02, 1.232, 10.616], [3.127, 2.566, 9.895], [8.599, 1.72, 11.283], [6.114, 1.518, 9.002], [7.073, 1.446, 6.034], [10.377, 5.223, 7.529], [4.625, 1.343, 8.232], [3.629, 8.592, 5.888], [8.709, 5.052, 9.723], [6.535, 8.962, 5.884], [9.963, 1.967, 6.306], [4.356, 5.309, 8.148], [2.717, 1.204, 14.073], [9.2, 5.596, 5.209], [4.372, 3.526, 10.348], [2.993, 0.014, 10.011], [4.728, 8.156, 11.39], [9.386, 9.965, 8.769], [1.372, 5.433, 5.256], [4.016, 4.548, 5.137], [2.956, 5.472, 7.349], [5.168, 4.098, 7.423], [2.117, 0.875, 7.753], [-0.035, 1.397, 13.595], [3.246, 7.139, 5.316], [9.157, 5.873, 8.382], [7.664, 0.698, 12.135], [4.052, 7.214, 23.68], [8.504, 0.227, 15.326], [0.554, 10.028, 23.635], [5.606, -0.069, 19.678], [9.136, 1.261, 18.2], [0.554, 3.409, 22.145], [4.054, 8.66, 22.158], [7.638, 3.554, 20.069], [5.806, 4.824, 21.663], [2.33, 4.986, 19.53], [3.906, 6.296, 19.73], [4.192, 8.901, 19.971], [4.053, 3.408, 22.147], [0.482, 8.968, 20.037], [4.048, 1.004, 19.705], [5.806, 10.074, 21.673], [0.553, 4.774, 23.62], [7.551, 10.028, 23.634], [7.556, 4.775, 23.62], [2.304, 4.822, 21.664], [6.382, 3.756, 18.08], [5.087, 1.139, 12.51], [2.293, 0.06, 19.451], [7.551, 1.97, 23.676], [4.608, 4.665, 16.569], [7.551, 7.215, 23.679], [9.042, 3.625, 18.081], [5.802, 6.07, 23.25], [7.669, 7.612, 18.388], [4.051, 1.968, 23.678], [0.554, 8.662, 22.16], [6.786, 10.145, 16.247], [9.291, -0.213, 19.612], [2.304, 2.294, 21.863], [9.304, 7.547, 21.868], [7.553, 8.661, 22.159], [9.302, 10.074, 21.678], [5.706, 5.102, 19.548], [5.802, 7.547, 21.867], [2.303, 10.075, 21.676], [9.303, 6.069, 23.25], [9.302, 0.827, 23.259], [2.303, 6.07, 23.25], [6.867, 1.638, 17.066], [9.343, 5.066, 19.537], [0.553, 1.97, 23.675], [0.546, 7.757, 18.388], [5.803, 0.823, 23.257], [2.064, 1.354, 17.926], [6.545, 3.674, 16.059], [0.757, 7.397, 16.231], [7.352, 1.07, 19.718], [0.624, 3.664, 19.88], [2.57, 5.491, 15.084], [7.372, 8.185, 16.304], [9.302, 2.295, 21.864], [4.057, 10.026, 23.632], [8.463, 6.946, 14.23], [4.054, 4.774, 23.62], [4.346, 7.307, 16.07], [5.812, 6.748, 18.253], [7.593, 6.087, 19.812], [3.99, 7.709, 18.291], [9.304, 4.822, 21.663], [5.801, 2.295, 21.864], [7.552, 3.409, 22.146], [2.304, 7.548, 21.868], [4.017, 3.846, 19.949], [0.424, 2.324, 18.219], [2.303, 0.825, 23.258], [7.549, 8.927, 19.978], [0.553, 7.214, 23.679], [4.298, 5.784, 15.414], [7.606, 6.855, 15.548], [0.635, 6.225, 19.772], [0.472, 0.983, 19.829], [0.523, 7.478, 13.635], [10.474, 5.209, 15.039], [1.22, 4.284, 17.312], [8.107, 2.895, 14.864], [7.72, 2.433, 18.592], [2.323, 6.356, 17.81], [9.348, 6.471, 18.03], [1.09, 9.776, 14.802], [0.811, 8.328, 14.957], [5.756, 9.529, 17.863], [9.888, 6.266, 13.74], [9.331, 1.692, 14.975], [5.24, -0.05, 14.972], [7.205, 5.469, 15.979], [1.277, 5.609, 16.238], [9.352, 8.997, 18.079], [4.466, 1.239, 14.152], [5.07, 2.611, 14.844], [5.347, 5.29, 14.027], [2.297, 8.954, 18.153], [9.609, 5.558, 12.147]]}, "run_times": ["melt and quench of 2 cells with the learned potential PET-MAD, 64 runs (169 atoms): 3,076 to 5,686 s each on 4 vCPUs (AMD EPYC, Intel Xeon).", "r²SCAN relaxation, 127 runs (169 atoms): 107 to 1,197 s each on 16 vCPUs (AMD EPYC, Intel Xeon).", "HSE06 single point, 4 runs (169 atoms): 589 to 665 s each on 16 vCPUs (AMD EPYC)."]}